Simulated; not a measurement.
{"material": "amorphous In₆₄Sn₂₉Ga₇ oxide", "nominal_atomic_percent": {"Ga": 2.65, "In": 24.2, "O": 62.19, "Sn": 10.96}, "how_its_cells_were_made": "The learned potential PET-MAD-S 1.6 cooled 6 melts of about 100 atoms (starting temperature 3500 to 3900 K) at 78 to 260 K/ps, with its pressure corrected to DFT's, to 45% of their starting temperature, and then to 300 K in a few ps. VASP, in r²SCAN+rVV10 without spin, then relaxed each glass's atoms and volume at 0 K. Springs kept the hot anions from pairing. So fast a quench leaves more disorder than a real glass has, and the composition may really crystallise or unmix.", "cell": "Number 6 of 6. One cell's values scatter about the glass's.", "atoms_in_the_cell": {"Ga": 3, "In": 25, "O": 64, "Sn": 11}, "structure": {"method": "A learned potential's quench, last relaxed in r²SCAN+rVV10 by our DFT code.", "cubic_cell_side_angstrom": 11.058, "positions_angstrom": {"Ga": [[4.29, 4.97, 8.63], [9.86, 7.36, 3.44], [5.2, 5.7, 0.19]], "In": [[1.52, 8.15, 5.32], [1.81, 2.37, 8.47], [7.59, 9.99, 2.88], [0.49, 9.97, 2.05], [4.8, 7.49, 2.86], [7.8, 1.66, 4.68], [2.16, 4.73, 0.21], [7.11, 4.79, 3.57], [9.95, 4.22, 2.06], [9.5, 1.96, 8.17], [2.39, 0.38, 5.21], [6.07, 7.49, 8.61], [4.15, 10.5, 9.09], [8.67, 5.19, 6.66], [4.3, 3.31, 3.68], [8.81, 9.96, 10.59], [11.02, 7.35, 0.22], [10.02, 10.32, 5.32], [3.89, 11.01, 1.73], [1.58, 5.61, 3.28], [1.09, 5.65, 7.96], [5.31, 2.44, 6.52], [1.59, 2.24, 2.66], [3.02, 8.04, 10.71], [9.41, 8.15, 8.13]], "O": [[6.21, 3.12, 4.68], [4.22, 9.74, 0.04], [6.85, 8.08, 2.13], [7.71, 7.05, 7.38], [4.35, 9.57, 3.23], [1.52, 8.49, 0.99], [10.79, 2.4, 1.78], [7.1, 1.25, 6.66], [3.34, 1.37, 9.48], [7.73, 6.09, 5.05], [2.33, 6.57, 6.55], [8.87, 5.96, 2.69], [10.23, 6.25, 7.64], [6.74, 9.82, 4.85], [8.99, 7.76, 10.73], [3.69, 3.88, 5.64], [0.26, 4.07, 3.84], [1.31, 3.01, 10.51], [2.98, 6.93, 4.04], [3.42, 1.41, 3.41], [4.99, 1.62, 0.95], [6.84, 2.88, 10.83], [2.6, 4.33, 8.41], [0.79, 9.91, 4.14], [5.85, 0.63, 9.15], [0.57, 5.58, 1.44], [0.94, 1.62, 4.53], [9.54, 2.64, 10.2], [2.52, 9.25, 8.93], [8.04, 3.14, 2.48], [5.32, 7.7, 5.18], [1.81, 0.62, 7.21], [4.42, 6.72, 9.65], [0.22, 3.47, 7.3], [5.44, 9.47, 7.43], [10.32, 10.9, 0.62], [2.96, 9.5, 5.83], [1.78, 0.53, 1.37], [9.05, 0.23, 3.77], [6.85, 5.86, 10.11], [8.44, 9.51, 6.76], [10.7, 9.08, 9.45], [0.29, 0.91, 9.17], [0.22, 6.81, 4.39], [10.07, 8.4, 1.96], [3.89, 6.65, 1.14], [4.21, 4.23, 10.61], [9.2, 5.18, 0.27], [7.33, 9.06, 9.25], [5.15, 5.91, 7.28], [4.41, 0.67, 5.87], [9.93, 1.22, 6.27], [6.46, 0.83, 3.16], [0.12, 9.15, 6.75], [8.93, 3.57, 5.24], [2.74, 4.02, 2.32], [5.06, 5.41, 3.8], [8.27, 3.79, 8.11], [8.92, 8.56, 4.4], [6.45, 5.43, 1.55], [1.46, 6.39, 10.01], [8.7, 0.23, 8.93], [5.28, 3.37, 8.37], [7.56, 10.9, 0.93]], "Sn": [[7.12, 10.67, 7.9], [7.9, 6.71, 0.98], [4.07, 5.95, 5.59], [8.15, 4.15, 10.04], [0.02, 1.57, 0.01], [0.9, 10.21, 8.3], [7.0, 1.69, 1.46], [7.37, 8.02, 5.58], [4.83, 9.79, 5.32], [10.81, 2.89, 5.43], [5.01, 2.28, 10.07]]}}, "density": {"method": "The volume that VASP's r²SCAN+rVV10 gave after the learned potential's quench.", "known_error": "It was 4% from the measured density (root mean square) in 45 oxide glasses and dense films.", "g_per_cm3": 6.64}, "thermal_conductivity": {"method": "Calculated by the harmonic theory of Allen and Feldman, in r²SCAN+rVV10 without spin, by our plane-wave PAW DFT code. That relaxed the cell's atoms again at its volume, to 0.003 eV/Å, and found its force constants by perturbation theory, at 500 eV and Γ. They were interpolated to 4×4×4 wavevectors, with the long-ranged forces of the Born charges. A mode's diffusivity sums its couplings to the others by the heat flux, and we gave that sum's delta function a Gaussian's standard deviation of 0.98 meV, which is four spacings of the lower half of the modes. The modes have Bose–Einstein statistics, and the structure is frozen at every temperature. Anharmonicity, the long free paths of sound waves, any electrons' heat and a film's interfaces are left out.", "known_error": "It usually reads low, and it failed its check on films. For about 55 bulk oxide glasses at room temperature, it gave a median 0.8 of the measured value, and 0.65 to 1.1 for eight in ten. About a quarter of those were measured as diffusivities, which we multiplied by our own heat capacities. For 19 oxide and nitride films the median was 0.8 too, but that range was 0.5 to 1.6, and it predicted the changes between one laboratory's films no better than assuming none. In–Zn and In–Ga–Zn oxides read 0.45 to 0.75, and no oxide of Hf or Zr could be checked. Other temperatures are nearly unchecked, and the cold values can be much lower still, as Si₃N₄'s was at 100 K.", "at_300_k_w_per_m_k": 0.774, "along_x_y_and_z_at_300_k_w_per_m_k": [0.764, 0.829, 0.73], "by_temperature_w_per_m_k": {"100 K": 0.429, "150 K": 0.565, "200 K": 0.661, "250 K": 0.728, "300 K": 0.774, "400 K": 0.83, "500 K": 0.861, "600 K": 0.879}}, "dielectric_response": {"method": "Perturbation theory in r²SCAN+rVV10 by our DFT code, on a shifted 2×2×2 mesh, with the ions' part from the harmonic modes at Γ. One soft mode can dominate that part in a cell.", "known_error": "These weren't themselves checked against measurements. In 356 oxide cells both constants were a median 2% above those of a method in VASP, whose static constant erred by about 25% against measured oxides. That one was 1.6 to 1.8 times too high for five of nine films with much La or Zr, and only 0.4 to 0.6 of the four highest measured constants, those of Nb₂O₅, SrTa₂O₆, LaLuO₃ and a bismuth borate.", "electronic_dielectric_constant": 4.37, "static_dielectric_constant": 15.4, "mean_born_charges_e": {"Ga": 2.93, "In": 3.31, "O": -2.11, "Sn": 3.97}}, "notes_on_the_results": {"remarks": ["3 of the 6 melts showed Bragg peaks at first, and ended amorphous only when cooled again, faster."]}, "run_times": ["r²SCAN+rVV10 relaxation, perturbation theory with a field and Allen–Feldman sums in our DFT code (103 atoms): 913 s on 16 vCPUs (AMD EPYC)."]}